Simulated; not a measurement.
{"formula": "AlPO4", "space_group": "C2", "property": "elastic stiffness", "method": {"name": "r²SCAN, from the stresses under strains of about 1% with the atoms relaxed, at 0 K", "program": "dft", "known_error": "In our tests of r²SCAN on semiconductors and insulators without moments, the bulk modulus was typically 6% from the measured one (167 crystals), and the shear modulus 4%, mostly too high (57)."}, "notes": ["The constants are the independent ones, in Voigt's notation, with x along a and y in the plane of a and b.", "The first three moduli are a polycrystal's, as Hill's means of Reuss's and Voigt's bounds, and they give the sound speeds and the Debye temperature. The hydrostatic bulk modulus is a single crystal's, in the limit of zero pressure. The minimum conductivity is Cahill's estimate of what vibrations alone would carry in the same solid fully disordered, at high temperature, and isn't the crystal's.", "An elastically stable crystal can still have unstable vibrations.", "The remaining notes are on the crystal's structure and ground state.", "A real form can lie above another if it is made at high pressure or temperature. DFT can also misrank two forms, as r²SCAN puts rutile above anatase, and hcp Co above bcc.", "The gap in r²SCAN is typically 20 to 30% too narrow, by our tests."], "caution": "Some of these results are doubtful; see the notes after them.", "values": {"bulk_modulus_GPa": 11.3, "shear_modulus_GPa": 17.1, "young_modulus_GPa": 34.0, "poisson_ratio": 0.0, "elastically_stable": true, "elastic_constants_GPa": {"C11": 20.0, "C12": 5.7, "C13": 4.6, "C22": 45.4, "C23": -5.6, "C33": 32.1, "C44": 10.3, "C55": 35.8, "C66": 24.5, "C15": -10.5, "C25": 5.8, "C35": -4.8, "C46": 0.6}, "density_g_per_cm3": 2.09, "hydrostatic_bulk_modulus_GPa": 10.6, "bulk_modulus_bounds_GPa": [10.6, 11.9], "shear_modulus_bounds_GPa": [13.9, 20.3], "universal_anisotropy_index": 2.4, "bulk_over_shear_modulus": 0.66, "young_moduli_along_x_y_z_GPa": [15.2, 40.0, 29.9], "linear_compressibilities_along_x_y_z_per_TPa": [45.5, 18.2, 30.0], "longitudinal_sound_speed_km_per_s": 4.04, "transverse_sound_speed_km_per_s": 2.86, "mean_sound_speed_km_per_s": 3.1, "debye_temperature_K": 365, "minimum_lattice_thermal_conductivity_W_per_m_K": 0.85}, "measured": ["Measured on AlPO4 (α-quartz type, P3121): Debye temperature 492.5 K (298 K, from elastic constants, ultrasonic pulse).", "Measured on AlPO4 (α-quartz type, P3121): Poisson's ratio 0.09 (298 K, Hill average from single-crystal constants, ultrasonic pulse).", "Measured on AlPO4 (berlinite, P3121): bulk modulus 29.3 GPa (single crystal, 298 K, adiabatic).", "Measured on AlPO4 (berlinite, P3121): bulk modulus 36 GPa (single crystal, isothermal, pressure derivative assumed 4, static compression).", "Measured on AlPO4 (berlinite, P3121): bulk modulus 36 GPa (single crystal, isothermal, K' assumed 4, diamond anvil cell XRD).", "Measured on AlPO4 (phase not stated): density 2.59 g/cm³ (288 to 298 K).", "Measured on AlPO4 (phase not stated): density 2566 kg/m³ (298 K).", "Measured on AlPO4 (berlinite, P3121): density 2.58 g/cm³.", "Measured on AlPO4 (α-quartz type, P3121): longitudinal speed of sound 5.29 km/s (298 K, Hill average from single-crystal constants, ultrasonic pulse).", "Measured on AlPO4 (α-quartz type, P3121): shear modulus 33.02 GPa (298 K, Hill average from single-crystal constants, ultrasonic pulse).", "Measured on AlPO4 (berlinite, P3121): shear modulus 33 GPa (298 K, isotropic average, constant electric field).", "Measured on AlPO4 (α-quartz type, P3121): transverse speed of sound 3.55 km/s (298 K, Hill average from single-crystal constants, ultrasonic pulse)."], "structure": {"cell": {"a": 16.667, "b": 5.137, "c": 13.603, "beta": 91.35}, "sites": [["Al", "4c", 0.0494, 0, 0.2315], ["Al", "4c", 0.1483, 0.3942, 0.537], ["Al", "4c", 0.1679, 0.512, 0.9148], ["P", "4c", 0.054, 0.5002, 0.731], ["P", "4c", 0.146, 1.0114, 0.0391], ["P", "4c", 0.1649, 0.8946, 0.4129], ["O", "4c", 0.014, 0.3169, 0.2419], ["O", "4c", 0.0262, 0.7815, 0.7413], ["O", "4c", 0.0809, 0.9497, 0.1121], ["O", "4c", 0.0772, 0.4512, 0.6249], ["O", "4c", 0.1401, 0.6189, 0.4414], ["O", "4c", 0.1322, 0.0848, 0.4888], ["O", "4c", 0.1337, 0.2877, 1.0001], ["O", "4c", 0.1272, 0.4536, 0.7986], ["O", "4c", 0.1313, 0.9569, 0.3109], ["O", "4c", 0.1399, 0.8215, 0.9528], ["O", "4c", 0.2283, 0.987, 0.0908], ["O", "4c", 0.2438, 0.4171, 0.5902]], "relaxed_in": "r²SCAN", "starting_structure": "a measured one from the Crystallography Open Database"}, "ground_state": {"method": "r²SCAN", "program": "dft", "energy_above_hull_meV_per_atom": 14, "magnetic_order": "none"}, "notes_on_the_results": {"notes": ["The crystal is so anisotropic that its polycrystal's shear modulus, and what follows from that, is only a rough guide.", "The remaining notes are on the crystal's structure and ground state.", "The crystal's relaxation moved far from the starting structure.", "The crystal lies 14 meV per atom above another structure of this formula, a measured one (COD 9010367) in space group P3_121."]}, "run_times": {"this_property": ["r²SCAN relaxation in a fixed cell for the elastic constants, 9 runs (36 atoms, 40 k-points): from 17 s (2 steps) to 90 s (8 steps) on 16 vCPUs (AMD EPYC), summing to 7.8 min."]}}